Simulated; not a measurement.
{"film": "RuAl", "face": "RuAl(100)", "precursor": "RuF5", "co_reactants": ["Al(CH3)3"], "about": "A calculated cycle of thermal atomic layer deposition (ALD), in growth on one face of the film itself, so it says nothing of nucleation on another material. Its values are calculated, and use a measurement only where they say so. The precursor and the process may never have been tried, and volatility wasn't calculated. * marks an adsorbed species, (g) a gas and (s) a solid. Formulas show which atoms are joined, and no multiple bonds.", "caveat": "In rev-vdW-DF2's tests of this slab with Cl, CO and an adatom, a finer k-mesh than the energies' moved an energy of adsorption by up to 0.02 eV (0.9%), a wider cell (where the site was the same) by 0.02 eV (0.9%), and more held layers by 0.02 eV (1.2%), where the percentages are of those energies' mean size.", "series": ["Thermal ALD on RuAl(100) with Al(CH3)3, in which the metal's precursor changes", "Thermal ALD on RuAl(100) from RuF5, in which the co-reactant changes", "Thermal ALD from RuF5 and Al(CH3)3, in which the film or its face changes"], "conditions": "RuF5 at 10 Pa for 2 s, then Al(CH3)3 at 100 Pa for 10 s, each followed by 5 s in vacuum. Single RuF5 units are in equilibrium with larger molecules, which are taken to land as such units with no barrier. Single Al(CH3)3 units are in equilibrium with larger molecules, which are taken to land as such units with no barrier.", "method": {"slab": "The slab was cut from the crystal at rev-vdW-DF2's lattice (a = 2.993 Å), and is 8.8 Å thick, with its lowest 57% of atoms held and Al outermost. In rev-vdW-DF2 it had the lowest surface energy of 8 endings of 5 low-index faces that aren't polar, each in its smallest cell, at chemical potentials midway between those of the film's equilibria with its two neighbouring solids.", "dft": "Plane-wave PAW DFT in our DFT code. Each adsorbed fragment and each step was calculated alone on a slab about 11 to 14 Å wide. Learned potentials proposed poses and paths, and rev-vdW-DF2 gave the structures and the adsorbates' harmonic vibrations. r²SCAN+rVV10, optB88-vdW and RPBE are single points on those. optB88-vdW is close kin to rev-vdW-DF2, so their agreement shows little. RPBE has no dispersion, and can leave a molecule unbound on those structures, which acts as a false barrier to its landing, so its kinetics means little for bulky precursors.", "network": "The steps were listed by rule: the loss of each ligand, the scissions of small fragments, chosen transfers of H and of ligands, and the ways to volatile products. A step outside that list may be faster. A metal complex or silane that any of our cycles doses is taken only in the pose in which it lands, even where a step makes it on the face. Some have a form that is lower by 0.2 to about 2 eV, so such a step can be far too slow. No step here joins C* to C2*, which can matter. The co-reactant by itself runs on all this cycle's steps, which depend on the precursor's ligands, so its own deposit, and whether growth counts as self-limited, can differ greatly between cycles on one face.", "rates": "Harmonic transition-state theory, on the adsorbates' own modes less a saddle's lowest, with those under 50 cm⁻¹ raised to that, and ideal gases with their full entropy. There's no tunnelling, and equivalent paths count once. Diffusion and a molecule's landing in its adsorbed state are assumed to have no barrier. An atom joins or leaves a solid, with no barrier, as a bare adatom. On a flat face a lone one usually lies well above the solid, so the last ligand may leave more easily at a real step or island. A metal atom can also do so with one of the face's O, as at a kink, and in a further run with one halogen. Either can give etching, which may or may not be real. Where DFT's layers of a compound film's own elements, or of Al or Zn, gather into islands, atoms also pass straight between those and the solids, which can speed etching as well as growth, though a step's values are a lone adatom's. Other atoms first have to leave theirs.", "simulation": "Our own mean-field rate equations, with 15 sites a nm² and nothing fitted to measurements, ran from the clean face for up to 100 cycles. Residues can go on building up for thousands, so even a growth that isn't marked as still changing may later fall, or stop. By-products never return, one with a metal, Si or B but no C or H leaves no faster than its vapour pressure in that functional allows (where it isn't also a reactant, and the calculated solids and 100 Pa of O2 can make it up; RPBE's is often many powers of ten above the others', and can give false etching), and the face keeps its structure. In a cycle, residues stay on top and block the face, and a solid that their chemical potentials favour is only noted. The precursor was also run by itself, on the steps that all its cycles on this face share, and once more with its metal's carbides, nitrides, oxides and phosphides free to grow and one atomic layer of the film within reach. Any carbon of its own can also become graphite, with no barrier, in a third such run, and in no other. In those three its own O, and its N except on a nitride, are crowded as its other fragments are. No other solid has a surface of its own, so the model can miss the growth of an oxide that ends a real window. The cycles ended sooner only where they repeated exactly, or were very slow to integrate. Any others are marked as still changing if their deposit varied by over 5% plus 0.005 atoms a nm² in the last 30, unless they swing. A swing's mean can depend on the time steps. The metal and each calculated compound of the film's two elements can grow, with no barrier to nucleation or to mixing, though a bare metal atom reaches a compound only through its pure solid, and one atomic layer of the earlier film can react in each cycle, or in the whole of a reactant's run by itself. Many windows rest on that depth. Bare foreign adatoms that are under 1e-20 a site name no solid, unless the face also holds islands of them, or bare carbon chains. A gas whose solids weren't calculated is assumed to have another halide's vapour pressure: RuF3 takes RhF3's and RuF4 takes RhF4's. In rev-vdW-DF2 at 300 °C, 37 pairs of one metal's like chlorides, bromides and iodides, of which at least one was under 100 Pa, differed by a mean 0.8 powers of ten (6% of the free energy of vaporisation), and Mo's and Rh's fluorides by up to 4.", "crowding": "A fragment's binding weakens as in DFT's layers of it, or of one with the same two or more atoms other than H, and steeply beyond the densest, which a small cell can make too sharp for a large ligand. Any other, and NH3, is raised by the layer's spreading pressure times its van der Waals footprint, and if it's volatile by at most its binding. Any attraction in DFT's layers is left out, unless single atoms gather into islands. A gas with a calculated vapour pressure counts as volatile above 1e-4 Pa, a sharp switch that can itself start or stop the growth. Only this cycle's own layers lend their curves, so another cycle on this face may crowd the same fragment differently. A molecule that may lie on top of the layer takes almost no room, so one that evaporates slowly can pile up past a layer. A metal complex's saddle is raised as its reactants are, and any other by the mean of its two sides. There are no hydrogen bonds between unlike species, so NH3 and H2O are hindered too much. In 5678 of our rev-vdW-DF2 calculations of a fragment or a saddle in a layer of another, made after this rule was chosen, the mean rise was 0.52 eV, and 0.80 eV by this rule, whose mean error was 0.50 eV (77% of the rises' mean size). 40% of those layers were of O, CO, Cl or F, and 75% on pure metals. A full layer can jam, since a step's products need their whole size in it, which can give a false lack of growth. Growth can be very sensitive to those sizes: making one residue 7% smaller cut one cycle's a hundredfold, and giving fragments that differ only in H their own sizes, in place of one, moved some onsets by over 200 K, in several functionals alike. The model also assumes that H crowds only H, that bare metal atoms crowd only each other, that a co-reactant's own O, N, halogen, Si, B, Al or Zn species crowd only each other (but for O beside a halide or oxide precursor), and that all the rest crowd each other. In DFT's layers those groups do crowd each other. The assumption stands in for a real layer's defects and for reactions on top of it, so the groups' amounts can add up to more than a real face holds. One further run has a single group."}, "checks_against_measurements": ["This model missed our pass mark against published processes (70% of each outcome right, and temperatures within 50 K, better than guessing their median and 75% in order). So did an earlier version, whose cases guided its changes. It ran at its own doses, on flat faces, and is fitted to no case, but wasn't built blind to any. Growth counted, self-limited or not, at any temperature that the paper tried, unless one foreign solid stayed favoured. The figures are rev-vdW-DF2's. Its new cases are too few for a pass. Of 6 processes that grew the metal, it grew it in 3, but all of those are just old cases with one more dose. In 6 that grew an oxide or a nitride, it grew no metal, but nothing else either. For 7 precursors, its temperatures of decomposition were a mean 219 K from the published ones (42% of the absolute temperature; +162 K with its sign), or 120 K (23%; +40 K) if their carbon can become graphite, against 85 K for guessing their median. Many of the published ones are only upper bounds, and one is disputed. On the old cases, which are no test of the changes, it grew the metal in 19 of the 24 that did (RPBE in 4, and rev-vdW-DF2 in 2 if every adsorbate crowds every other), and wrongly in 3 of the 11 that didn't. It was off by 78 K (16%; +58 K) in 18 lowest reported temperatures of growth, against 47 K for guessing, and by 267 K (50%; +255 K) in 8 of decomposition, or 126 K (24%; +37 K) with graphite, against 86 K. Temperatures outside 50 to 650 °C count as those ends, and without graphite 9 of the 15 precursors didn't decompose below 650 °C. Most of the processes that grew the metal burn the ligands of Ru, Rh or Ir, and none confirms the model's growth from a chloride, or of a silicide or an aluminide.", "Against the tabulated enthalpies of 26 whole reactions of 12 precursors (halides, carbonyls and RuO₄), for each molecule of precursor, the mean absolute error was 1.57 eV (47% of the mean size) in rev-vdW-DF2, 1.59 (47%) in r²SCAN+rVV10, 1.94 (57%) in optB88-vdW and 1.76 (52%) in RPBE. Every one was too far uphill in every method, so the methods' spread doesn't show this error. VASP repeated three of them in all but RPBE, and was a further 0.05 to 0.36 eV uphill (2% to 13% of the error). In rev-vdW-DF2, 93 differences between them of over 0.3 eV (5.1 on average) were 15% off, and 95% had the right sign. So rev-vdW-DF2 missed our pass mark (0.5 eV and 15%). For 3 that burn two precursors' ligands, the mean absolute error was 5.53 eV (8.9% of the mean size) in rev-vdW-DF2, 4.46 (7.1%) in r²SCAN+rVV10, 5.67 (9.1%) in optB88-vdW and 4.88 (7.8%) in RPBE. So rev-vdW-DF2 missed our pass mark (the same).", "Against 15 barriers of small molecules on Ru, Rh, Ir and NiAl, derived from measurements (three are those of functionals that match molecular beams, one of them RPBE), the mean absolute error was 0.41 eV (46% of the mean size) in rev-vdW-DF2, 0.50 (55%) in r²SCAN+rVV10, 0.35 (39%) in optB88-vdW and 0.16 (18%) in RPBE. On average rev-vdW-DF2 put the 7 from the gas 0.56 eV (77%) too low, the 5 splittings on the surface 0.29 eV (31%) too low and the 3 recombinations 0.28 eV (22%) too high. In rev-vdW-DF2, 29 differences between them of over 0.2 eV (0.87 on average) were 58% off, and 86% had the right sign. So rev-vdW-DF2 missed our pass mark (0.2 eV and 25%, with differences under 50% off and 85% right in sign). RPBE met it. Trends between faces are barely tested. No measured case had a halogen, a precursor or a large ligand, or was on Mo or a silicide.", "Against 9 binding energies of H, O and small molecules on Ru, Rh and Ir, derived from measurements, the mean absolute error was 0.33 eV (29% of the mean size) in rev-vdW-DF2, 0.49 (43%) in r²SCAN+rVV10, 0.33 (29%) in optB88-vdW and 0.29 (25%) in RPBE. In rev-vdW-DF2, all of them were too strong. RPBE's error is mostly that of NH₃ and two alkanes, which it binds too weakly or not at all. In rev-vdW-DF2, 7 differences between them of over 0.2 eV (0.61 on average) were 25% off, and 100% had the right sign. So rev-vdW-DF2 missed our pass mark (0.2 eV and 25%, with differences under 50% off and 85% right in sign). Trends between faces are barely tested. No measured case had a halogen, a precursor or a large ligand, or was on Mo or a compound."], "this_network": {"fragments": 39, "steps": {"with a saddle": 54, "with no saddle on their lowest proposed path": 1, "with an estimated top": 2, "dropped, since a fragment of theirs falls apart by itself": 3}, "layers": 11}, "how_steps_are_given": "All are for the bare face, and count from reactants that lie apart, so crowding changes them. A rate is the constant times each reactant's coverage, and a landing's is for one site at its dose's pressure. The lists of fastest steps rank only scissions, chosen transfers and desorption, and not additions or most other reverse steps, which may be faster.", "cycle": {"simulation": "rev-vdW-DF2's at 300 °C", "outcome": "self-limited growth; a dose converts or removes nearly all of the main solid within reach, so the amounts may depend on that assumed depth", "its last cycle's balance for each Ru atom, to two figures, without traces but with side reactions, which an endless supply of gas can make huge": "1.3 [RuF5]2(g) + 1.5 RuF5(g) + 9.4 Al(CH3)3(g) → 0.35 Ru2Al3(s) + 0.027 RuAl2(s) + 0.28 RuAl(s) + 8.1 Al(CH3)2F(g) + 3.1 RuF4(g) + 12 CH3(g) + 0.061 CH4(g)", "doubt": "On a real face they may stay, or react in another way.", "route": "One closed route along that cycle's net flows, for one unit of Ru2Al3. Others run beside it, so its net reaction needn't be the balance.", "net": {"reaction": "[RuF5]2(g) + 13 Al(CH3)3(g) → Ru2Al3(s) + 10 Al(CH3)2F(g) + 19 CH3(g)", "electronic energy, and free energy at 200, 300 and 400 °C with each gas at 1 bar, in eV": {"rev-vdW-DF2": [9.35, -2.26, -4.35, -6.41], "r²SCAN+rVV10": [6.61, -5.01, -7.09, -9.16], "optB88-vdW": [9.22, -2.39, -4.48, -6.54], "RPBE": [7.63, -3.99, -6.07, -8.14]}, "by_other_methods": {"about": "Enthalpy at 298 K, partly from measurement. The gases and the solid's free atoms are in each method, in Gaussians, with rev-vdW-DF2's vibrations. It has no spin–orbit coupling, whose lowering of a heavy atom would put deposition further downhill. No rate or simulation uses it. Against the tabulated enthalpies of 12 reductions of gaseous halides and oxides by H₂, the mean absolute error was 0.46 eV (20% of the mean size) in ωB97M-V, 0.55 (23%) in ωB97M(2) and 0.35 (15%) in CCSD(T). So ωB97M-V missed our pass mark (0.5 eV and 15%). On the 26 reactions by which the slabs' methods were checked, the mean absolute error was 0.72 eV (21% of the mean size) in ωB97M-V, 0.85 (25%) in ωB97M(2) and 0.32 (9.4%) in CCSD(T). On the 3 that burn ligands, the mean absolute error was 1.68 eV (2.7% of the mean size) in ωB97M-V, 1.68 (2.7%) in ωB97M(2) and 0.32 (2.1%) in CCSD(T) (on the 1 that gave a value). No scored case had Rh or Ir.", "enthalpy_at_25_°C_eV": {"ωB97M-V": 5.93, "ωB97M(2)": 6.57}}}, "doses": [{"dose": "RuF5", "sum": "2 Ru2Al3(s) + [RuF5]2(g) → 6 RuAl(s) + 10 F*", "steps": [{"step": "[RuF5]2(g) → 2 RuF5*", "rev-vdW-DF2": [-16.0, 0.0, 3.6, 3.3, 1.7], "r²SCAN+rVV10": [-16.25, 0.0, 3.6, 3.6, 3.3], "optB88-vdW": [-16.48, 0.0, 3.6, 3.4, 2.2], "RPBE": [-14.31, 0.0, 0.9, -1.3, -2.8]}, {"step": "RuF5* → RuF4* + F*, with no saddle by assumption", "times": "2", "note": "Many starts of RuF5* fell apart as they relaxed on the learned potential PET-MAD, so the simulation lets it split and rejoin with no saddle, beside any path that has one. DFT didn't test that.", "reaction_energy_eV": {"rev-vdW-DF2": -1.83, "r²SCAN+rVV10": -1.8, "optB88-vdW": -1.89, "RPBE": -1.83}}, {"step": "RuF4* → RuF3* + F*", "times": "2", "note": "In DFT further bonds parted beyond its top.", "rev-vdW-DF2": [0.14, 0.64, 6.9, 8.1, 8.9], "r²SCAN+rVV10": [0.58, 0.75, 5.8, 7.2, 8.1], "optB88-vdW": [0.16, 0.61, 7.3, 8.4, 9.2], "RPBE": [-0.15, 0.47, 8.8, 9.6, 10.2], "bonds_at_the_saddle": "Ru–F 2.86 Å", "log10_prefactor": 13.8}, {"step": "RuF3* → RuF2* + F*", "times": "2", "note": "Its lowest proposed path had no saddle. Any further barrier is the height of a pose on that path over the lowest one.", "rev-vdW-DF2": [-1.26, 0.0, 13.0, 13.1, 13.1], "r²SCAN+rVV10": [-1.24, 0.0, 13.0, 13.1, 13.1], "optB88-vdW": [-1.32, 0.0, 13.0, 13.1, 13.1], "RPBE": [-1.26, 0.0, 13.0, 13.1, 13.1], "log10_prefactor": 13.1}, {"step": "RuF2* → RuF* + F*", "times": "2", "rev-vdW-DF2": [-0.41, 0.2, 11.2, 11.6, 11.8], "r²SCAN+rVV10": [-0.04, 0.26, 10.6, 11.1, 11.4], "optB88-vdW": [-0.4, 0.17, 11.6, 11.9, 12.1], "RPBE": [-0.69, 0.09, 12.4, 12.6, 12.7], "bonds_at_the_saddle": "Ru–F 3.27 Å", "log10_prefactor": 13.3}, {"step": "RuF* → Ru* + F*", "times": "2", "rev-vdW-DF2": [-0.77, 0.0, 12.4, 12.4, 12.4], "r²SCAN+rVV10": [-0.74, 0.05, 11.9, 11.9, 12.0], "optB88-vdW": [-0.84, 0.0, 13.0, 12.9, 12.8], "RPBE": [-0.73, 0.09, 11.4, 11.5, 11.7], "bonds_at_the_saddle": "Ru–F 3.14 Å", "log10_prefactor": 12.4}, {"step": "Ru* → Ru(s)", "times": "2", "reaction_energy_eV": {"rev-vdW-DF2": -1.54, "r²SCAN+rVV10": -1.83, "optB88-vdW": -1.37, "RPBE": -1.11}}, {"step": "Ru2Al3(s) → 2 RuAl(s) + Al*", "times": "2", "reaction_energy_eV": {"rev-vdW-DF2": 1.61, "r²SCAN+rVV10": 2.03, "optB88-vdW": 1.53, "RPBE": 1.57}}, {"step": "1/2 Ru(s) + Al* → 1/2 RuAl2(s)", "times": "4", "reaction_energy_eV": {"rev-vdW-DF2": -1.8, "r²SCAN+rVV10": -2.19, "optB88-vdW": -1.74, "RPBE": -1.76}}, {"step": "RuAl2(s) → RuAl(s) + Al*", "times": "2", "reaction_energy_eV": {"rev-vdW-DF2": 1.57, "r²SCAN+rVV10": 1.93, "optB88-vdW": 1.49, "RPBE": 1.52}}]}, {"dose": "Al(CH3)3", "sum": "6 RuAl(s) + 13 Al(CH3)3(g) + 10 F* → 3 Ru2Al3(s) + 10 Al(CH3)2F(g) + 19 CH3(g)", "steps": [{"step": "Al(CH3)3(g) → Al(CH3)3*", "times": "13", "rev-vdW-DF2": [-1.49, 0.0, 5.0, 4.9, 4.9], "r²SCAN+rVV10": [-1.71, 0.0, 5.0, 4.9, 4.9], "optB88-vdW": [-1.47, 0.0, 5.0, 4.9, 4.9], "RPBE": [-0.55, 0.0, 4.2, 3.4, 2.9]}, {"step": "Al(CH3)3* → Al(CH3)2* + CH3*", "times": "3", "rev-vdW-DF2": [0.43, 0.95, 3.7, 5.4, 6.6], "r²SCAN+rVV10": [0.63, 1.13, 1.8, 3.8, 5.3], "optB88-vdW": [0.37, 0.91, 4.1, 5.8, 6.9], "RPBE": [0.24, 0.85, 4.7, 6.3, 7.3], "bonds_at_the_saddle": "Al–C 3.68 Å", "log10_prefactor": 13.7}, {"step": "Al(CH3)3* + F* → Al(CH3)3F*", "times": "10", "rev-vdW-DF2": [-0.2, 0.25, 9.6, 10.1, 10.4], "r²SCAN+rVV10": [-0.34, 0.25, 9.6, 10.1, 10.4], "optB88-vdW": [-0.16, 0.25, 9.6, 10.1, 10.4], "RPBE": [0.05, 0.35, 8.5, 9.2, 9.6], "bonds_at_the_saddle": "Al–F 3.36 Å", "log10_prefactor": 12.3}, {"step": "Al(CH3)3F* → Al(CH3)2F* + CH3*", "times": "10", "rev-vdW-DF2": [-0.18, 0.09, 11.4, 11.6, 11.7], "r²SCAN+rVV10": [-0.04, 0.15, 10.8, 11.1, 11.3], "optB88-vdW": [-0.26, 0.06, 11.7, 11.9, 11.9], "RPBE": [-0.45, 0.05, 11.8, 11.9, 12.0], "bonds_at_the_saddle": "Al–C 2.57 Å", "log10_prefactor": 12.4}, {"step": "Al(CH3)2F* → Al(CH3)2F(g)", "times": "10", "rev-vdW-DF2": [1.9, 1.9, -0.9, 2.5, 4.8], "r²SCAN+rVV10": [2.18, 2.18, -3.9, 0.0, 2.7], "optB88-vdW": [1.93, 1.93, -1.2, 2.2, 4.6], "RPBE": [1.1, 1.1, 7.6, 9.5, 10.8], "log10_prefactor": 19.2}, {"step": "Al(CH3)2* → Al(CH3)* + CH3*", "times": "3", "rev-vdW-DF2": [0.34, 0.6, 6.4, 7.4, 8.2], "r²SCAN+rVV10": [0.66, 0.93, 2.8, 4.5, 5.7], "optB88-vdW": [0.33, 0.55, 6.9, 7.9, 8.6], "RPBE": [0.27, 0.68, 5.5, 6.7, 7.6], "bonds_at_the_saddle": "Al–C 3.56 Å", "log10_prefactor": 12.7}, {"step": "Al(CH3)* → Al* + CH3*", "times": "3", "rev-vdW-DF2": [-0.21, 0.18, 10.7, 11.0, 11.3], "r²SCAN+rVV10": [-0.04, 0.4, 8.4, 9.1, 9.6], "optB88-vdW": [-0.28, 0.11, 11.5, 11.7, 11.8], "RPBE": [-0.32, 0.21, 10.4, 10.8, 11.1], "bonds_at_the_saddle": "Al–C 2.97 Å", "log10_prefactor": 12.7}, {"step": "2 RuAl(s) + Al* → Ru2Al3(s)", "times": "3", "reaction_energy_eV": {"rev-vdW-DF2": -1.61, "r²SCAN+rVV10": -2.03, "optB88-vdW": -1.53, "RPBE": -1.57}}, {"step": "CH3* → CH3(g)", "times": "19", "rev-vdW-DF2": [2.35, 2.35, -8.4, -4.3, -1.4], "r²SCAN+rVV10": [2.12, 2.12, -5.9, -2.2, 0.3], "optB88-vdW": [2.38, 2.38, -8.7, -4.5, -1.6], "RPBE": [2.03, 2.03, -5.0, -1.5, 1.0], "log10_prefactor": 16.4}]}]}, "competing_reactions": {"fastest_steps_of_each_reactant_and_ligand": {"RuF5*": [{"step": "RuF5* → RuF4* + F*, with no saddle by assumption", "values": "as above"}, {"step": "RuF5* + Al(CH3)3* → Al(CH3)3F* + RuF4*", "note": "Its top is the highest of several saddles.", "rev-vdW-DF2": [-2.02, 0.31, 10.9, 11.4, 11.8], "r²SCAN+rVV10": [-2.14, 0.26, 11.4, 11.8, 12.2], "optB88-vdW": [-2.04, 0.28, 11.2, 11.7, 12.0], "RPBE": [-1.78, 0.25, 11.5, 12.0, 12.3], "bonds_at_the_saddle": "Ru–F 2.44 Å, Al–F 4.72 Å", "log10_prefactor": 14.1}, {"step": "RuF5* + Al(CH3)2* → Al(CH3)2F* + RuF4*", "rev-vdW-DF2": [-2.63, 0.36, 9.6, 10.3, 10.8], "r²SCAN+rVV10": [-2.81, 0.38, 9.4, 10.1, 10.6], "optB88-vdW": [-2.67, 0.32, 10.1, 10.6, 11.0], "RPBE": [-2.47, 0.4, 9.2, 9.9, 10.4], "bonds_at_the_saddle": "Ru–F 2.71 Å, Al–F 3.89 Å", "log10_prefactor": 13.5}, {"step": "RuF5* → RuF5(g)", "rev-vdW-DF2": [8.92, 8.92, -75.6, -59.2, -47.7], "r²SCAN+rVV10": [9.21, 9.21, -78.7, -61.8, -49.9], "optB88-vdW": [9.2, 9.2, -78.6, -61.7, -49.8], "RPBE": [7.77, 7.77, -63.4, -49.1, -39.1], "log10_prefactor": 19.2}], "Al(CH3)3*": [{"step": "RuF5* + Al(CH3)3* → Al(CH3)3F* + RuF4*", "values": "as above"}, {"step": "Al(CH3)3* → Al(CH3)3(g)", "rev-vdW-DF2": [1.49, 1.49, 3.7, 6.3, 8.1], "r²SCAN+rVV10": [1.71, 1.71, 1.4, 4.4, 6.5], "optB88-vdW": [1.47, 1.47, 3.9, 6.5, 8.2], "RPBE": [0.55, 0.55, 13.0, 13.1, 13.1], "log10_prefactor": 19.4}, {"step": "Al(CH3)3* → Al(CH3)2* + CH3*", "values": "as above"}], "CH3*": [{"step": "CH3* → CH2* + H*", "rev-vdW-DF2": [0.78, 1.94, -7.1, -3.8, -1.4], "r²SCAN+rVV10": [1.02, 2.0, -7.7, -4.3, -1.8], "optB88-vdW": [0.7, 2.04, -8.2, -4.7, -2.2], "RPBE": [0.83, 2.09, -8.7, -5.1, -2.5], "bonds_at_the_saddle": "C–H 1.45 Å", "log10_prefactor": 13.3}, {"step": "CH3* → CH3(g)", "values": "as above"}]}, "the_precursor_alone": {"gases_given_off_less_taken_up_per_nm2": {"RuF5(g)": -11, "RuF4(g)": 8.4, "[RuF5]2(g)": -0.094, "AlF3(g)": 0.075}, "left_on_each_nm2": {"F*": 14}, "doubt": "On a real face they may stay, or react in another way.", "one_of_its_routes": "RuF5(g) → RuF4(g) + F*", "steps": [{"step": "RuF5(g) → RuF5*", "rev-vdW-DF2": [-8.92, 0.0, 1.9, 3.3, 3.7], "r²SCAN+rVV10": [-9.21, 0.0, 0.1, 2.0, 3.2], "optB88-vdW": [-9.2, 0.0, 1.5, 3.7], "RPBE": [-7.77, 0.0, 3.8, 3.7, 3.7]}, {"step": "RuF5* → RuF4* + F*, with no saddle by assumption", "values": "as above"}, {"step": "RuF4* → RuF4(g)", "rev-vdW-DF2": [8.38, 8.38, -69.5, -54.1, -43.3], "r²SCAN+rVV10": [8.49, 8.49, -70.6, -55.0, -44.1], "optB88-vdW": [8.62, 8.62, -72.0, -56.2, -45.1], "RPBE": [7.14, 7.14, -56.2, -43.1, -34.0], "log10_prefactor": 19.6}]}, "by_thermodynamics": {"RuF5": {"reaction": "10/3 RuAl(s) + [RuF5]2(g) → 10/3 AlF3(s) + 16/3 Ru(s)", "electronic energy, and free energy at 200, 300 and 400 °C with each gas at 1 bar, in eV": {"rev-vdW-DF2": [-24.64, -23.06, -22.75, -22.44], "r²SCAN+rVV10": [-25.3, -23.71, -23.4, -23.09], "optB88-vdW": [-25.5, -23.91, -23.61, -23.3], "RPBE": [-20.86, -19.27, -18.97, -18.65]}}, "Al(CH3)3": {"reaction": "2 RuAl(s) + Al(CH3)3(g) → Ru2Al3(s) + 3/4 C(s) + 9/4 CH4(g)", "electronic energy, and free energy at 200, 300 and 400 °C with each gas at 1 bar, in eV": {"rev-vdW-DF2": [-2.11, -2.4, -2.47, -2.52], "r²SCAN+rVV10": [-2.29, -2.58, -2.64, -2.7], "optB88-vdW": [-1.95, -2.24, -2.3, -2.36], "RPBE": [-1.98, -2.27, -2.34, -2.4]}}}}, "simulated_growth": {"about": "Simulated every 25 °C. Growth is the metal's atoms a nm² in the last cycle, and counts from 0.15. That deposit may then still be changing, by tenfold or more. What one reactant deposits otherwise is named at about that share, and etching is a net loss of the metal. Such rates assume an endless supply of gas. Self-limited growth needn't be saturated, since the cycle may clear the residues that stop a reactant by itself. A window is where growth is self-limited, the metal's share of the deposit is within 9 at.% of the film's, the precursor doesn't go on depositing with its residues, and no foreign solid is named. One is named only if it's favoured at the end of every dose (in unlimited growth, of the precursor's), among the elements and the incomplete set of compounds, nearly all binary, that were calculated. The face also has to hold over one atom a nm² of each of its foreign elements, even if only in whole ligands, so a solid may be favoured within a window too. Of several, the one that gains most for each of its atoms is named, though another may be more stable. Where the cycles swing, and no solid passes that test in all of them, one that passes it in over half of them is named. All four functionals put every checked deposition from a halide, a carbonyl or RuO4 too far uphill, by about half of its enthalpy's mean size, so a lack of growth, or etching, may be false even where they agree.", "doubt": "That rate is an upper bound, and the pressure can be several powers of ten off, so any etching, onset or end of growth there is unsure. It counts as the film because the whole deposit is within 9 at.% of its composition. Such swings need the model's uniform layer, and may not be real. Near or below the simulated amounts of F*, DFT's layers rebuild the face or react, so their saturation is unsure, and a real face may go on reacting. Whether rev-vdW-DF2 has a window rests on which adsorbates are assumed to crowd each other.", "rev-vdW-DF2": {"outcomes": {"50 to 125 °C": "no growth of RuAl, with solid AlF3 favoured", "150 to 200 °C": "no growth of RuAl, with solid C favoured", "225 to 275 °C": "self-limited growth, off the film's composition", "300 °C": "self-limited growth; a dose converts or removes nearly all of the main solid within reach, so the amounts may depend on that assumed depth", "325 to 350 °C": "self-limited growth, off the film's composition; a dose converts or removes nearly all of the main solid within reach, so the amounts may depend on that assumed depth", "375 to 425 °C": "growth, off the film's composition; a dose converts or removes nearly all of the main solid within reach, so the amounts may depend on that assumed depth; the co-reactant by itself, from the clean face, goes on depositing its own metal", "450 to 650 °C": "the cycles deposit an excess of the co-reactant's metal, off the film's composition; a dose converts or removes nearly all of the main solid within reach, so the amounts may depend on that assumed depth; the co-reactant by itself, from the clean face, goes on depositing its own metal"}, "°C": [100, 150, 250, 350], "Ru in a cycle": [0, 0, 0, 2.1, 2.6, 2.9, 2.1], "Al in a cycle": [0, 0, 0, 0.17, 3.6, 5.8, 6.9], "Ru from the precursor alone": [0, 0, 0, 0, 0, 0, 0], "atoms from Al(CH3)3 alone, in one dose after a long exposure of the clean face": [0, 0, 0.0091, 0, 0.023, 0.56, 5.3], "where_the_layer_swings_from_cycle_to_cycle_so_that_the_last_ones'_mean_is_given": "325 and 400 °C", "at_200_°C_where_the_cycles_give_no_growth": {"left_on_each_nm2": {"F*": 21, "Al(CH3)3F*": 2.5}}}, "r²SCAN+rVV10": {"outcomes": {"50 to 200 °C": "no growth of RuAl, with solid AlF3 favoured", "225 °C": "self-limited growth, off the film's composition", "250 °C": "no growth of RuAl", "275 °C": "no growth of RuAl; the co-reactant by itself, from the clean face, goes on depositing its own metal", "300 to 325 °C": "growth, off the film's composition; the co-reactant by itself, from the clean face, goes on depositing its own metal", "350 to 450 °C": "no growth of RuAl, with solid AlF3 favoured; the co-reactant by itself, from the clean face, goes on depositing its own metal", "475 to 500 °C": "no growth of RuAl, with solid C favoured; the co-reactant by itself, from the clean face, goes on depositing its own metal", "525 to 650 °C": "the cycles deposit an excess of the co-reactant's metal, off the film's composition; a dose converts or removes nearly all of the main solid within reach, so the amounts may depend on that assumed depth; the co-reactant by itself, from the clean face, goes on depositing its own metal"}, "°C": [100, 150, 250, 350], "Ru in a cycle": [0, 0, 0, 0.022, 0.55, 0, 0], "Al in a cycle": [0, 0, 0, 0.052, 1.1, 0, -0.028], "Ru from the precursor alone": [0, 0, 0, 0, 0, 0, 0], "atoms from Al(CH3)3 alone, in one dose after a long exposure of the clean face": [0, 0, 0.0057, 0.021, 0.78, 8.7, 68], "still_changing_in_the_last_cycle": "250 and 450 °C", "where_the_film_loses_almost_only_Al,_which_can't_last": "400 to 425 °C", "where_the_layer_swings_from_cycle_to_cycle_so_that_the_last_ones'_mean_is_given": "525 to 550 °C", "at_200_°C_where_the_cycles_give_no_growth": {"left_on_each_nm2": {"F*": 11, "Al(CH3)3F*": 2.5, "Ru(CH3)F4*": 1.6}}}, "optB88-vdW": {"outcomes": {"50 to 175 °C": "no growth of RuAl, with solid AlF3 favoured", "200 °C": "no growth of RuAl, with solid C favoured", "225 to 250 °C": "self-limited growth, off the film's composition", "300 °C": "self-limited growth; a dose converts or removes nearly all of the main solid within reach, so the amounts may depend on that assumed depth", "325 to 350 °C": "self-limited growth, off the film's composition; a dose converts or removes nearly all of the main solid within reach, so the amounts may depend on that assumed depth", "375 to 400 °C": "no growth of RuAl, with solid AlF3 favoured; the co-reactant by itself, from the clean face, goes on depositing its own metal", "425 to 450 °C": "no growth of RuAl; the co-reactant by itself, from the clean face, goes on depositing its own metal", "475 to 650 °C": "the cycles deposit an excess of the co-reactant's metal, off the film's composition; a dose converts or removes nearly all of the main solid within reach, so the amounts may depend on that assumed depth; the co-reactant by itself, from the clean face, goes on depositing its own metal"}, "°C": [100, 150, 250, 350], "Ru in a cycle": [0, 0, 0, 2.4, 3.0, 3.2, 0], "Al in a cycle": [0, 0, 0, 0.35, 3.9, 6.5, 0], "Ru from the precursor alone": [0, 0, 0, 0, 0, 0, 0], "atoms from Al(CH3)3 alone, in one dose after a long exposure of the clean face": [0, 0, 0.0087, 0, 0.008, 0.31], "at_200_°C_where_the_cycles_give_no_growth": {"left_on_each_nm2": {"F*": 20, "Al(CH3)3F*": 2.5, "Ru(CH3)F4*": 0.28}}}, "RPBE": {"outcomes": {"50 to 275 °C": "no growth of RuAl, with solid AlF3 favoured", "300 to 375 °C": "no growth of RuAl, with solid C favoured", "400 °C": "no growth of RuAl, with solid C favoured; the co-reactant by itself, from the clean face, goes on depositing its own metal", "425 to 550 °C": "self-limited growth, off the film's composition", "575 to 650 °C": "growth, off the film's composition; the co-reactant by itself, from the clean face, goes on depositing its own metal"}, "°C": [100, 150, 250, 350], "Ru in a cycle": [0, 0, 0, 0, 0, 0, 0], "Al in a cycle": [0, 0, 0, 0, -0.04, 0, 0], "Ru from the precursor alone": [0, 0, 0, 0, 0, 0, 0], "atoms from Al(CH3)3 alone, in one dose after a long exposure of the clean face": [0, 0, 0, 0.021, 0.059, 0.11, 0.18], "where_the_film_loses_almost_only_Al,_which_can't_last": "275 to 300 °C", "earlier_cycles_that_did_grow_where_the_last_doesn't,_if_ten_or_more": {"350 °C": 12}, "at_400_°C_where_the_cycles_give_no_growth": {"left_on_each_nm2": {"F*": 20, "Al(CH3)3F*": 2.5}}}, "rev-vdW-DF2, if every adsorbate crowds every other": {"50 to 325 °C": "no growth of RuAl, with solid AlF3 favoured", "350 to 500 °C": "no growth of RuAl, with solid AlF3 favoured; the co-reactant by itself, from the clean face, goes on depositing its own metal", "525 to 650 °C": "no growth of RuAl; the co-reactant by itself, from the clean face, goes on depositing its own metal"}, "rev-vdW-DF2, if a metal atom can join or leave the film with one halogen, as at a kink": {"50 to 125 °C": "no growth of RuAl, with solid AlF3 favoured", "150 to 200 °C": "no growth of RuAl, with solid C favoured", "225 to 275 °C": "self-limited growth, off the film's composition", "300 °C": "self-limited growth; a dose converts or removes nearly all of the main solid within reach, so the amounts may depend on that assumed depth", "325 to 350 °C": "self-limited growth, off the film's composition; a dose converts or removes nearly all of the main solid within reach, so the amounts may depend on that assumed depth", "375 to 425 °C": "growth, off the film's composition; a dose converts or removes nearly all of the main solid within reach, so the amounts may depend on that assumed depth; the co-reactant by itself, from the clean face, goes on depositing its own metal", "450 to 650 °C": "the cycles deposit an excess of the co-reactant's metal, off the film's composition; a dose converts or removes nearly all of the main solid within reach, so the amounts may depend on that assumed depth; the co-reactant by itself, from the clean face, goes on depositing its own metal"}}, "one_simulated_cycle": {"about": "Only the largest amounts are given.", "doses": [{"dose": "RuF5", "gases_given_off_less_taken_up": {"RuF4(g)": 8.0, "CH3(g)": 5.5, "RuF5(g)": -4.0, "[RuF5]2(g)": -3.3, "HF(g)": 0.01, "[RuF5]3(g)": -0.0051}, "left_after_its_purge": {"F*": 21}, "change_in_solids": {"RuAl(s)": 6.9, "Ru2Al3(s)": -2.2, "Ru(s)": 0.27, "RuAl2(s)": -0.17}}, {"dose": "Al(CH3)3", "gases_given_off_less_taken_up": {"CH3(g)": 26, "Al(CH3)3(g)": -25, "Al(CH3)2F(g)": 21, "CH4(g)": 0.16, "C2H2(g)": 0.042, "C2H4(g)": 0.0053, "H2(g)": 0.005}, "left_after_its_purge": {"CH3*": 5.5}, "change_in_solids": {"RuAl(s)": -6.2, "Ru(s)": -0.27, "RuAl2(s)": 0.24}}]}, "simulated_window_up_to_400_°C": {"rev-vdW-DF2": "300 °C", "r²SCAN+rVV10": "none", "optB88-vdW": "275 to 300 °C", "RPBE": "none", "agreement": "The functionals disagree on whether there is one.", "rev-vdW-DF2, if every adsorbate crowds every other": "none", "rev-vdW-DF2, if a metal atom can join or leave the film with one halogen, as at a kink": "300 °C", "caveat": "Within rev-vdW-DF2's window, a long dose of the precursor by itself favours solid AlF3. It might go on decomposing on that solid, which the model can't show, so a real window may end far lower.", "solids_within_a_cycle": "The model keeps such atoms on top, for another dose to remove, so a real film may be less pure, or that solid.", "self-limited growth, without the window's other conditions": {"rev-vdW-DF2": "225 to 350 °C", "r²SCAN+rVV10": "225 °C", "optB88-vdW": "225 to 350 °C", "RPBE": "none"}}}